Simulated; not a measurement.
{"formula": "La2MgIn3", "space_group": "Fmmm", "property": "orbital make-up of the electronic states", "method": {"name": "r²SCAN, with Löwdin's projections of the states", "program": "our DFT code", "known_error": "In our tests on 61 crystals, our DFT code and VASP agreed within 0.05 eV on a centre and 1 point on a share nine times in ten, but another choice of orbitals often changes a share by 10 to 60% of itself, and typically moves a centre by 0.1 eV, or by 0.3 for an early metal's d and 0.7 for a metal's p."}, "notes": ["Our DFT code projects the states on free atoms' orbitals, made orthogonal by Löwdin's method, and our own script averages over energy, so counts and shares are approximate.", "A shell's centre is the mean energy of the middle 80% of its filled states, over all its element's atoms, and its marks are the means around their 10% and 90% points. Its count includes its share of the bonds, so a formally empty shell has one too.", "Energies are from the Fermi level, and states are counted down to −12 eV, or −17 for La 5d, In 5s and In 5p. A shell may have gaps between its marks, so its centre is a mean and needn't be a level. Weight in a distant band can pull a mark far out, and the centre too.", "Densities of states are of both spins, and are converged to about 5%, except beside narrow peaks and in dips. Those at the Fermi level are averaged over about 0.1 eV, so beside a steep edge they take in its tail.", "The rest of the states lies in shells that aren't named, such as most elements' outer s, or in no orbital, as between the atoms. Most metals' empty p shells aren't projected on, so their neighbours' counts and shares take in part of that weight.", "The d shell of La is wide enough to take in part of the neighbours' states, so its weight in the filled states and at the Fermi level can be too high.", "The f shell of La is empty in the free atom, so its count is mixed in from other states, and its weight in the filled states and at the Fermi level depends much on the projection.", "These states are calculated without spin–orbit coupling, which would split In 5p."], "values": {"filled_shells": {"La 5d": {"electrons_per_atom": 2.3, "centre_eV": -1.61, "lower_mark_eV": -5.3, "upper_mark_eV": -0.2}, "La 4f": {"electrons_per_atom": 0.1, "centre_eV": -1.22, "lower_mark_eV": -3.6, "upper_mark_eV": -0.2}, "In 5s": {"electrons_per_atom": 1.1, "centre_eV": -5.72, "lower_mark_eV": -7.3, "upper_mark_eV": -3.1}, "In 5p": {"electrons_per_atom": 2.3, "centre_eV": -1.95, "lower_mark_eV": -5.2, "upper_mark_eV": -0.5}}, "states_at_the_fermi_level_per_eV_per_atom": 0.61, "mean_states_per_eV_per_atom_in_ranges_from_the_fermi_level": {"−1.5 to 0 eV": 0.71, "−0.3 to 0 eV": 0.77, "0 to 0.3 eV": 0.54, "0 to 1.5 eV": 0.63}, "shares_at_the_fermi_level_percent": {"La 5d": 63, "In 5p": 25, "La 4f": 4, "In 5s": 1, "the rest": 7}, "states_at_the_fermi_level_per_eV_per_atom_of_its_element": {"La 5d": 1.14, "La 4f": 0.072, "In 5s": 0.014, "In 5p": 0.3}}, "structure": {"cell": {"a": 7.838, "b": 10.018, "c": 17.327}, "sites": [["La", "8f", 0.25, 0.25, 0.25], ["La", "8g", 0.2481, 0, 0], ["Mg", "8i", 0, 0, 0.3325], ["In", "8i", 0, 0, 0.1675], ["In", "16m", 0, 0.249, 0.4161]], "relaxed_in": "r²SCAN", "starting_structure": "a calculated one from the Alexandria database"}, "ground_state": {"method": "r²SCAN", "program": "our DFT code", "energy_above_hull_meV_per_atom": 20, "magnetic_order": "none"}, "notes_on_the_results": {"notes": ["Within 1.5 eV of the Fermi level the density of states, per eV and atom and averaged over about 0.1 eV, is highest (1.50) at the upper end of that range. Within 1.5 eV of the Fermi level it is lowest (0.42) at +0.40 eV."]}, "run_times": {"this_property": ["Our DFT code, r²SCAN single point with density of states (12 atoms, 6×6×6 k-mesh, 12×12×12 k-mesh for the density of states): 54 s on 16 vCPUs (AMD EPYC)."]}}